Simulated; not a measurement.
{"material": "an amorphous solid of 21.0% Se, 79.0% Te by atoms", "nominal_atomic_percent": {"Se": 21.0, "Te": 79.0}, "how_its_cells_were_made": "A learned potential (a NEP) cooled 6 melts of about 100 atoms (starting temperature 1200 K) at 0.7 K/ps, under 0.3 GPa, and another, PET-MAD, annealed them. VASP, in r²SCAN+rVV10 without spin, then relaxed each glass's atoms and volume at 0 K. The melts were cooled under a load, which was chosen to bring six trial glasses near their measured densities. So fast a quench leaves more disorder than a real glass has, and the composition may really crystallise or unmix.", "cell": "Number 5 of 6. One cell's values scatter about the glass's.", "atoms_in_the_cell": {"Se": 21, "Te": 79}, "structure": {"method": "A learned potential's quench, last relaxed in r²SCAN+rVV10 by our DFT code.", "cubic_cell_side_angstrom": 15.14, "positions_angstrom": {"Se": [[11.93, 11.04, 14.72], [15.01, 2.41, 10.44], [10.38, 14.24, 3.28], [10.26, 7.16, 12.96], [14.66, 8.67, 5.32], [9.52, 2.02, 0.54], [6.37, 3.17, 3.46], [4.51, 3.5, 12.53], [12.13, 15.13, 10.65], [3.14, 14.52, 12.4], [1.05, 4.87, 13.64], [3.85, 12.38, 3.04], [11.4, 10.91, 3.37], [5.65, 8.26, 0.87], [4.1, 14.5, 8.41], [2.15, 7.47, 2.65], [7.63, 12.1, 2.12], [2.99, 10.59, 12.86], [3.57, 10.51, 8.42], [7.73, 13.93, 5.84], [10.84, 5.7, 1.41]], "Te": [[8.2, 8.27, 1.61], [0.78, 11.16, 9.17], [13.67, 5.24, 8.14], [14.83, 14.4, 14.36], [7.17, 7.64, 6.27], [13.29, 0.93, 6.23], [8.75, 9.66, 11.29], [10.49, 7.67, 8.95], [5.29, 5.32, 8.95], [10.21, 14.88, 5.81], [6.28, 4.38, 6.53], [1.87, 14.31, 5.59], [13.97, 5.36, 1.69], [9.73, 3.79, 7.9], [3.63, 1.41, 1.3], [6.24, 9.87, 10.02], [9.98, 5.06, 10.38], [2.35, 5.48, 5.7], [5.22, 9.33, 12.73], [3.52, 9.82, 4.53], [10.16, 13.18, 13.32], [5.33, 11.9, 1.05], [8.27, 11.09, 13.61], [1.73, 1.83, 6.81], [4.45, 6.6, 12.43], [0.91, 8.5, 9.69], [9.04, 5.42, 3.53], [12.37, 6.5, 14.32], [8.44, 0.09, 1.94], [11.29, 0.89, 12.92], [13.07, 12.25, 5.84], [0.47, 10.86, 1.38], [4.38, 11.74, 6.4], [5.69, 0.33, 14.89], [3.37, 7.9, 6.81], [12.59, 9.22, 11.54], [14.13, 8.15, 2.81], [12.15, 3.7, 13.29], [12.47, 1.05, 1.62], [7.58, 9.98, 3.68], [12.77, 12.22, 1.64], [1.65, 4.97, 1.86], [9.86, 6.79, 6.24], [0.82, 13.27, 12.12], [7.75, 14.11, 12.08], [12.53, 3.09, 4.06], [4.9, 5.26, 3.23], [1.4, 8.29, 12.43], [13.13, 5.58, 5.53], [2.58, 8.94, 0.55], [1.39, 4.64, 8.12], [7.71, 13.29, 8.33], [4.83, 2.68, 9.81], [7.27, 2.61, 14.38], [4.72, 1.19, 3.85], [8.47, 5.74, 14.21], [14.21, 9.88, 13.79], [2.19, 2.64, 13.07], [14.95, 5.95, 11.64], [4.49, 13.3, 10.66], [13.16, 11.6, 10.28], [9.77, 2.91, 4.55], [8.11, 1.65, 11.33], [14.09, 13.84, 7.89], [10.39, 12.41, 9.0], [1.52, 0.71, 9.36], [14.02, 2.82, 0.11], [12.68, 2.2, 9.4], [11.33, 8.45, 2.39], [14.86, 15.05, 3.9], [0.8, 2.53, 3.43], [10.38, 10.22, 7.28], [1.59, 13.44, 1.06], [7.13, 5.8, 11.68], [7.5, 10.36, 7.17], [0.42, 11.03, 5.24], [8.79, 1.17, 8.61], [5.05, 5.82, 0.45], [5.59, 1.76, 7.2]]}}, "density": {"method": "The volume that VASP's r²SCAN+rVV10 gave after the learned potential's quench.", "known_error": "It was about 4% under the measured density in 32 chalcogenide glasses and films.", "g_per_cm3": 5.62}, "thermal_conductivity": {"method": "Calculated by the harmonic theory of Allen and Feldman, in r²SCAN+rVV10 without spin, by our plane-wave PAW DFT code. That relaxed the cell's atoms again at its volume, to 0.003 eV/Å, and found its force constants by perturbation theory, at 300 eV and Γ. They were interpolated to 4×4×4 wavevectors. The long-ranged forces of the Born charges are left out in this cell, where the filled and empty levels at that k-point, which may be a defect's, lie within 0.5 eV, and the levels there are smeared by 0.05 eV. A mode's diffusivity sums its couplings to the others by the heat flux, and we gave that sum's delta function a Gaussian's standard deviation of 0.25 meV, which is four spacings of the lower half of the modes. The modes have Bose–Einstein statistics, and the structure is frozen at every temperature. Anharmonicity, the long free paths of sound waves, any electrons' heat and a film's interfaces are left out.", "known_error": "It usually reads low, and it failed its check on changes. For about 35 chalcogenide glasses and films at room temperature, it gave a median of about 0.75 of the measured value, and 0.6 to 1.15 for eight in ten. Most bulk selenides read about 0.7, as did Ge₂Sb₂Te₅, the best-measured film, while one laboratory's films and two Te-rich glasses mostly read high. It followed the changes among bulk Ge–Ga–Se glasses, but among like tellurides it did worse than assuming none. Other temperatures are unchecked, and many such glasses soften or crystallise below 600 K.", "cautions": ["Some of these results are doubtful; see the notes after them."], "at_300_k_w_per_m_k": 0.159, "along_x_y_and_z_at_300_k_w_per_m_k": [0.157, 0.165, 0.154], "by_temperature_w_per_m_k": {"100 K": 0.151, "150 K": 0.156, "200 K": 0.158, "250 K": 0.158, "300 K": 0.159, "400 K": 0.159, "500 K": 0.16, "600 K": 0.16}, "notes_on_the_results": {"cautions": ["In this cell, some interpolated modes away from Γ are imaginary, and are left out."]}}, "run_times": ["r²SCAN+rVV10 relaxation, perturbation theory and Allen–Feldman sums in our DFT code (100 atoms): 3,628 s on 16 vCPUs (AMD EPYC)."]}